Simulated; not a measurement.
{"formula": "Y2Ni2Te", "space_group": "P-6m2", "property": "relaxed structure and formation energy", "method": {"name": "r²SCAN", "program": "dft", "known_error": "On magnetic metals in our tests, it missed measured formation enthalpies by 0.08 eV per atom and volumes by 2% on average. Its competing phases and elements may have used any of our builds. Put on one zero, their energies agreed within 0.13 meV per atom in nine of ten, but about one magnetic run in fifty ended in another state."}, "notes": ["A learned potential took the relaxation's first steps, and DFT finished it. No distortion of lower symmetry was looked for, except any that an order of spins or orbitals brings, so the crystal may be unstable against one.", "The values with spin–orbit coupling rest on a further run, with no atom moved and the spins started along c. All the others leave it out.", "The hull is built from a list of measured and predicted phases of these elements, in the same method. Most of those were relaxed by a learned potential and then loosely by DFT, which in a few left the potential's cell as it was.", "In our tests the cohesive energies of 22 transition metals missed by 0.4 eV per atom on average, and a compound carries its elements' errors in proportion.", "The states at the Fermi level are averaged over about 0.1 eV.", "A label such as Ni1 counts that element's sites, in the structure's order.", "The formation energy is relative to hcp Y (ferromagnetic in r²SCAN, unlike the real metal; the moments lower that metal by about 40 meV per Y atom), ferromagnetic fcc Ni and trigonal Te.", "Our list of phases has no other structure of this formula, so none was compared."], "caution": "Some of these results are doubtful; see the notes after them.", "structure": {"cell": {"a": 4.003, "c": 7.993}, "sites": [["Y", "2g", 0, 0, 0.2301], ["Ni", "1c", "1/3", "2/3", 0], ["Ni", "1e", "2/3", "1/3", 0], ["Te", "1d", "1/3", "2/3", 0.5]], "relaxed_in": "r²SCAN", "before_relaxation": {"source": "a guess, made by putting other elements into another crystal's structure, and relaxing or resizing it with learned potentials", "space_group": "P-6m2", "cell": {"a": 4.03, "c": 7.849}, "sites": [["Y", "2g", 0, 0, 0.2264], ["Ni", "1c", "1/3", "2/3", 0], ["Ni", "1e", "2/3", "1/3", 0], ["Te", "1d", "1/3", "2/3", 0.5]]}}, "values": {"formation_energy_eV_per_atom": -0.854, "energy_above_hull_meV_per_atom": 15, "cohesive_energy_eV_per_atom": 4.82, "band_gap_eV": 0.0, "states_at_fermi_level_per_eV_per_atom": 0.94, "unenhanced_sommerfeld_coefficient_mJ_per_K2_per_mol_of_atoms": 2.21, "density_g_per_cm3": 6.33, "volume_Å3_per_atom": 22.18, "magnetic_order": "ferromagnetic", "kind_of_order_is_decided_in_this_method": false, "net_moment_μB_per_formula_unit": 0.95, "formation_energy_with_spin_orbit_eV_per_atom": -0.852, "band_gap_with_spin_orbit_eV": 0.0, "states_at_fermi_level_with_spin_orbit_per_eV_per_atom": 0.87, "dimensions_of_bonding": 3, "is_polar": false, "nearest_neighbours_Å": {"Ni–Ni": 2.31, "Y–Ni": 2.95, "Y–Te": 3.16}, "neighbours": {"Y": "6 Ni at 2.95 Å, 3 Te at 3.16 Å and 1 Y at 3.68 Å", "Ni1": "3 Ni at 2.31 Å and 6 Y at 2.95 Å", "Ni2": "3 Ni at 2.31 Å and 6 Y at 2.95 Å", "Te": "6 Y at 3.16 Å [TeY₆ trigonal prism]"}, "lowest_mixture_of_other_formulas": [{"formula": "Y6NiTe5", "space_group": "C2/m", "share_of_atoms": 0.48, "formation_energy_eV_per_atom": -1.414, "structure_is_by_analogy": true}, {"formula": "Y15Ni32", "space_group": "F-43m", "share_of_atoms": 0.434, "formation_energy_eV_per_atom": -0.371, "structure_is_from": "the Materials Project"}, {"formula": "YNi3", "space_group": "R-3m", "share_of_atoms": 0.086, "formation_energy_eV_per_atom": -0.349, "structure_is_from": "the Materials Project"}], "energy_above_that_mixture_meV_per_atom": 15}, "notes_on_the_results": {"notes": ["Another state ties with parallel spins, which are shown by convention.", "Through its 3 Te, Y shares a face with 1 Y, and corners with 12 Y (Y–Te–Y 79 to 137°). That count leaves out Ni.", "The relaxed crystal is itself among the listed phases, one built by analogy with a form of Y₂Zn₂Te.", "The magnetic order is undecided, since the lowest states are too close to rank with confidence. DFT often gives a metal weak moments that the real one lacks, so this one's may not be real."]}, "run_times": {"relaxation_and_ground_state": ["The learned potential PET-OMat, first guess at the structure, which DFT may not use (5 atoms): 14 s on 4 vCPUs (Intel Xeon).", "r²SCAN single point, 8 runs: from 9 s (5 atoms, 405 k-points, light settings) to 27 s (10 atoms, 243 k-points, spin-polarised, light settings) on 4 vCPUs (AMD EPYC), summing to 2.1 min.", "r²SCAN relaxation (5 atoms, 405 k-points, 6 steps): 17 s on 4 vCPUs (AMD EPYC).", "r²SCAN single point, 4 runs (5 atoms, 405 k-points, spin-polarised, light settings): 38 to 72 s each on 4 vCPUs (AMD EPYC), summing to 3.7 min.", "r²SCAN single point, 11 runs (spin-polarised): from 19 s (10 atoms, 300 k-points, light settings) to 80 s (20 atoms, 180 k-points, light settings) on 16 vCPUs, summing to 7.2 min.", "r²SCAN single point, 13 runs: from 8 s (5 atoms, 405 k-points, light settings) to 50 s (5 atoms, 1,152 k-points, spin-polarised) on 4 vCPUs (AMD EPYC), summing to 5.5 min.", "r²SCAN relaxation, 6 runs (spin-polarised): from 16 s (10 atoms, 243 k-points, 5 steps) to 3.3 min (20 atoms, 288 k-points, 4 steps) on 16 vCPUs (AMD EPYC), summing to 7.0 min.", "r²SCAN relaxation (5 atoms, 405 k-points, spin-polarised, 5 steps): 36 s on 4 vCPUs (AMD EPYC).", "r²SCAN single point with band energies (5 atoms, 1,152 k-points, bands at 168 k-points, spin-polarised): 18 s on 16 vCPUs (AMD EPYC).", "r²SCAN single point with density of states (5 atoms, 196 k-points, 1,568-point k-mesh for the density of states, spin-polarised): 27 s on 4 vCPUs (AMD EPYC).", "r²SCAN+SOC single point with density of states (5 atoms, 196 k-points, 1,568-point k-mesh for the density of states): 22 s on 16 vCPUs (AMD EPYC).", "Together these used 4.8 vCPU-hours."]}}